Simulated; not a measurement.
{"formula": "LiPd6Be5", "space_group": "Immm", "property": "plasma frequency and Fermi velocity", "method": {"name": "r²SCAN", "program": "The DFT code and BoltzTraP2 26.3.1", "known_error": "In our tests on 28 metals, its plasma frequencies missed the measured ones by 13% in the median and were mostly too high, most of all in the magnets Fe and FeSn, at 1.7 and 2.6 times the measured."}, "notes": ["BoltzTraP2 interpolated the bands from 1734 irreducible k-points. The sums over the Fermi surface are at 300 K, without spin–orbit coupling. The plasma frequency is Drude's, unscreened. All electrons are taken to have one mean free path λ, which isn't calculated. Correlations that make electrons heavier are left out."], "structure": {"cell": {"a": 3.996, "b": 5.641, "c": 11.975}, "sites": [["Li", "2a", 0, 0, 0], ["Pd", "4h", 0, 0.2438, 0.5], ["Pd", "8l", 0, 0.2531, 0.1692], ["Be", "2d", 0.5, 0, 0.5], ["Be", "4i", 0, 0, 0.3332], ["Be", "4j", 0.5, 0, 0.1645]], "relaxed_in": "r²SCAN", "starting_structure": "a calculated one from the Alexandria database"}, "values": {"plasma_frequency_eV": 5.9, "rms_fermi_velocity_1e5_m_per_s": 8.45, "resistivity_times_mean_free_path_1e-16_ohm_m2": 13.6, "lowest_plasma_frequency_eV": 5.54, "highest_plasma_frequency_eV": 6.22, "resistivity_times_mean_free_path_along_best_axis_1e-16_ohm_m2": 12.4, "resistivity_times_mean_free_path_along_worst_axis_1e-16_ohm_m2": 14.9}, "ground_state": {"method": "r²SCAN", "program": "dft", "energy_above_hull_meV_per_atom": 0, "magnetic_order": "none"}, "notes_on_the_results": {"notes": ["The plasma frequency is 6.22 eV along a, 5.92 along c and 5.54 along b, with a root mean square of 5.90. On their own k-mesh, these sums have 0.21 states per eV and atom at the Fermi level.", "The resistivity times λ is 12.4 × 10⁻¹⁶ Ω m² along a, 13.8 along c and 14.9 along b, with a harmonic mean of 13.6."]}, "run_times": {"this_property": ["r²SCAN single point with band energies, 8 runs (12 atoms, 320 k-points): from 5 s (bands at 98 k-points) to 64 s (bands at 639 k-points) on 16 vCPUs, summing to 2.9 min.", "BoltzTraP2, band interpolation and Boltzmann transport, 4 runs (12 atoms): from 12 s (5 bands, 98 irreducible k-points) to 24 s (7 bands, 1,734 irreducible k-points) on 4 vCPUs (Intel Xeon), summing to 64 s.", "Together these used 50 vCPU-minutes."]}}